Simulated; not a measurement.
{"formula": "Ga2CrSbO8", "space_group": "Cmmm", "property": "electronic permittivity and Born charges", "method": {"name": "HSE06 perturbation theory, with the ions held, on the structure from r²SCAN+U (U = 1 eV on Cr), in its magnetic order", "program": "dft", "known_error": "In our tests of HSE06 on 15 magnetic insulators, beside four in which it gave no value or didn't finish, the electronic permittivity was typically 6% from the measured one, and no crystal's mean error was much over 10%, except in two compounds of Eu, whose values were 20 and 51% too high."}, "notes": ["The indices and the reflectance, at normal incidence, hold well below the gap and above the vibrations, and the polarisability is by Clausius and Mossotti's relation. A single permittivity is a mean over directions, and the single index and the reflectance follow from the mean electronic permittivity. The principal indices are listed lowest first, and the birefringence is their spread.", "Tensors have x along a and y in the plane of a and b, and a Born tensor is that of the atom at its site's listed position, with a row for each direction of the field. An element's sites are numbered in the structure's order.", "The structure's stability wasn't tested in HSE06.", "The values leave out spin–orbit coupling.", "The remaining notes are on the crystal's structure and ground state.", "r²SCAN+U can choose the wrong magnetic order, or give one to a crystal that really has none."], "caution": "Some of these results are doubtful; see the notes after them.", "structure": {"cell": {"a": 6.294, "b": 6.465, "c": 5.997}, "sites": [["Ga", "4k", 0, 0, 0.2461], ["Cr", "2b", 0.5, 0, 0], ["Sb", "2c", 0.5, 0, 0.5], ["O", "4g", 0.2104, 0, 0], ["O", "4h", 0.1927, 0, 0.5], ["O", "8n", 0, 0.3068, 0.2389]], "relaxed_in": "r²SCAN+U (U = 1 eV on Cr)", "starting_structure": "a calculated one from the Alexandria database"}, "values": {"electronic_permittivity": 5.91, "refractive_index": 2.43, "principal_refractive_indices": [2.159, 2.444, 2.662], "birefringence": 0.503, "reflectance_below_the_gap": 0.174, "electronic_polarisability_Å3_per_formula_unit": 18.1, "electronic_permittivity_tensor": [[7.08, 0, 0], [0, 4.66, 0], [0, 0, 5.97]], "born_charges_e": [{"site": "Ga", "mean": 4.4, "tensor": [[5.42, 0, 0], [0, 4.3, 0], [0, 0, 3.49]]}, {"site": "Cr", "mean": 6.52, "tensor": [[7.91, 0, 0], [0, 4.7, 0], [0, 0, 6.97]]}, {"site": "Sb", "mean": 4.88, "tensor": [[4.25, 0, 0], [0, 2.74, 0], [0, 0, 7.65]]}, {"site": "O1", "mean": -2.95, "tensor": [[-5.81, 0, 0], [0, -1.26, 0], [0, 0, -1.79]]}, {"site": "O2", "mean": -2.38, "tensor": [[-2.89, 0, 0], [0, -1.41, 0], [0, 0, -2.83]]}, {"site": "O3", "mean": -2.39, "tensor": [[-1.4, 0, 0], [0, -2.67, 0.65], [0, 0.86, -3.09]]}]}, "ground_state": {"method": "r²SCAN+U", "program": "dft", "energy_above_hull_meV_per_atom": 70, "magnetic_order": "antiferromagnetic"}, "notes_on_the_results": {"notes": ["Where the gap without exact exchange is narrow or closed, as it is here, HSE06's electronic permittivity can be far off.", "The remaining notes are on the crystal's structure and ground state.", "In our tests on oxides of tetravalent or pentavalent Cr, so narrow a gap in r²SCAN with a U was typically a quarter of HSE06's. So it may be several times too narrow, though the only one that we could set against measurement was too wide."]}, "run_times": {"this_property": ["HSE06 single point (24 atoms, 32 k-points, spin-polarised): 5.8 min on 16 vCPUs (Intel Xeon).", "HSE06 DFPT permittivity and Born charges with their ground state (24 atoms, 32 k-points, spin-polarised): 33 min on 32 vCPUs (Intel Xeon).", "Together these used 19 vCPU-hours."]}}